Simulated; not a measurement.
{"formula": "CaNi12B6", "space_group": "R-3m", "property": "surface energy and work function", "of": {"face": "(0 2 -2 1)", "terminations": ["Ca, with Ni2B at 0.68 Å beneath it as cut", "Ni2B, with 2 Ni at 0.17 Å beneath it as cut"]}, "method": {"name": "r²SCAN on a slab", "program": "dft", "known_error": "In our r²SCAN tests, work functions were 0.2 eV too low on average and up to 0.7 (37 faces of 16 crystals), and five elements' mean surface energies within 21% of measurement; compounds' are untested."}, "notes": ["The slab has no spin, so any moment that Ni would take up at the face is left out.", "The surface stress is rough: in our test on one face of a metal, it went from 0.8 to 1.9 N/m with the mesh and the thickness.", "The cut breaks 32.2 Ni–Ni (2.48 to 2.57 Å), 18.9 Ni–B (2.05 to 2.07 Å), 17.0 Ca–Ni (3.06 to 3.23 Å) and 5.7 Ca–B (3.13 Å) bonds per nm², for the two new faces together.", "The slab's two sides differ, so its energy and stress are their means, and any pair of numbers is in the order of the terminations.", "The slab is bare and stoichiometric. A learned potential (PET-OMat) chose its cut and starting positions, from which r²SCAN relaxed it, with its middle held. A reconstruction may have been missed, and no other thickness was tried."], "values": {"mean_surface_energy_J_per_m2": 2.09, "work_function_eV": [3.69, 4.9], "mean_tensile_surface_stress_averaged_over_directions_N_per_m": 2.0, "outer_atoms_move_out_from_slab_middle_A": [{"Ca": -0.23}, {"B": -0.27, "Ni": -0.11}]}, "structure": {"cell": {"a": 9.448, "c": 7.328}, "sites": [["Ca", "3a", 0, 0, 0], ["Ni", "18g", 0.3689, 0, 0.5], ["Ni", "18h", 0.0897, 0.9103, 0.367], ["B", "18h", 0.1433, 0.8567, 0.6217]], "relaxed_in": "r²SCAN", "starting_structure": "a measured one from the Crystallography Open Database", "slab": {"atoms": 57, "thickness_A": 10.7, "surface_cell": {"a": 7.32, "b": 7.32, "gamma": 99.6}}}, "ground_state": {"method": "r²SCAN", "program": "dft", "energy_above_hull_meV_per_atom": 0, "magnetic_order": "none"}, "run_times": {"this_property": ["The learned potential PET-OMat, first guess at the structure, which DFT may not use (19 atoms): 11 s on 4 vCPUs (AMD EPYC).", "The learned potential PET-OMat, screening and relaxations of candidate slabs, 4 runs: from 37 s (at most 112 atoms, 1 face) to 4.4 min (at most 112 atoms, 10 faces) on 16 vCPUs, summing to 9.6 min.", "r²SCAN relaxation in a fixed cell, 4 runs (cell with vacuum): from 33 s (38 atoms, 49 k-points, 4 steps) to 85 s (57 atoms, 35 k-points, 5 steps) on 16 vCPUs (AMD EPYC), summing to 4.4 min.", "r²SCAN single point, 8 runs: from 49 s (19 atoms, 1,200 k-points) to 2.5 min (57 atoms, 80 k-points, cell with vacuum) on 16 vCPUs (AMD EPYC), summing to 12 min.", "Together these used 6.8 vCPU-hours.", "These runs were for 4 cuts of its faces together."]}}